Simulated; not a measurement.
{"formula": "MgHfZr2", "space_group": "R3m", "property": "plasma frequency and Fermi velocity", "method": {"name": "r²SCAN", "program": "The DFT code and BoltzTraP2 26.3.1", "known_error": "In our tests on 28 metals, its plasma frequencies missed the measured ones by 13% in the median and were mostly too high, most of all in the magnets Fe and FeSn, at 1.7 and 2.6 times the measured."}, "notes": ["BoltzTraP2 interpolated the bands from 625 irreducible k-points. The sums over the Fermi surface are at 300 K, without spin–orbit coupling. The plasma frequency is Drude's, unscreened. All electrons are taken to have one mean free path λ, which isn't calculated. Correlations that make electrons heavier are left out."], "values": {"plasma_frequency_eV": 3.89, "rms_fermi_velocity_1e5_m_per_s": 3.4, "resistivity_times_mean_free_path_1e-16_ohm_m2": 11.7, "lowest_plasma_frequency_eV": 2.17, "highest_plasma_frequency_eV": 4.51, "resistivity_times_mean_free_path_along_best_axis_1e-16_ohm_m2": 8.89, "resistivity_times_mean_free_path_along_worst_axis_1e-16_ohm_m2": 32.6}, "structure": {"cell": {"a": 3.181, "c": 31.61}, "sites": [["Mg", "3a", 0, 0, 0], ["Hf", "3a", 0, 0, 0.1664], ["Zr", "3a", 0, 0, 0.5801], ["Zr", "3a", 0, 0, 0.7525]], "relaxed_in": "r²SCAN", "starting_structure": "a calculated one from the Alexandria database"}, "ground_state": {"method": "r²SCAN", "program": "dft", "energy_above_hull_meV_per_atom": 96, "magnetic_order": "none"}, "notes_on_the_results": {"notes": ["The plasma frequency is 4.51 eV in the ab plane and 2.17 along c, with a root mean square of 3.89. On their own k-mesh, these sums have 1.16 states per eV and atom at the Fermi level.", "The resistivity times λ is 8.89 × 10⁻¹⁶ Ω m² in the ab plane and 32.6 along c, with a harmonic mean of 11.7."]}, "run_times": {"this_property": ["r²SCAN single point with band energies, 4 runs (4 atoms, 432 k-points): from 15 s (bands at 111 k-points) to 35 s (bands at 320 k-points) on 4 vCPUs (Intel Xeon), summing to 1.8 min.", "r²SCAN single point with band energies (4 atoms, 432 k-points, bands at 625 k-points): 10 s on 16 vCPUs (Intel Xeon).", "BoltzTraP2, band interpolation and Boltzmann transport, 3 runs (4 atoms, 5 bands): from 3 s (111 irreducible k-points) to 4 s (625 irreducible k-points) on 4 vCPUs (AMD EPYC), summing to 10 s.", "Together these used 10 vCPU-minutes."]}}